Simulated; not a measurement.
{"formula": "FeSb2F12", "space_group": "P-1", "property": "effective masses", "method": {"name": "r²SCAN+U+rVV10 without spin–orbit coupling or phonons, as the bare bands' conductivity masses, averaged over each edge's carriers at 300 K", "program": "The DFT code and BoltzTraP2 26.3.1"}, "notes": ["A carrier's mass is the harmonic mean over directions.", "The distance to the next band is the least at one k-point, among the states within 0.1 eV of the edge.", "The moments are held in their order, which a real crystal may have lost at 300 K. Another order, even of nearly the same energy, can halve or double a heavy mass.", "Values are capped at 50 mₑ. A heavier mass is only rough, and the interpolation's noise can make it far too light.", "These masses can depend strongly on the U, and with the same U two codes differed by a quarter in one of our tests. Real carriers in such a crystal may hop as small polarons, which are left out.", "The remaining notes are on the crystal's structure and ground state.", "In our tests on five chlorides and bromides, the gap in r²SCAN with a U was up to 1.5 eV too narrow. We have tested no fluoride, whose gap may be several eV too narrow.", "r²SCAN+U+rVV10 can choose the wrong magnetic order, or give one to a crystal that really has none."], "caution": "Some of these results are doubtful; see the notes after them.", "values": {"electron_mass_mₑ": 0.75, "electron_masses_by_direction_mₑ": {"at 10° from the normal to the ac plane": 0.72, "at 23° from [10−1]": 0.76, "at 10° from [101]": 0.79}, "electron_mass_within_layers_mₑ": 0.74, "electron_density_of_states_mass_mₑ": 0.74, "effective_density_of_conduction_states_at_300_K_per_cm3": 1.6e+19, "distance_to_the_next_conduction_band_of_its_spin_eV": 0.83, "hole_mass_mₑ": 41, "hole_masses_by_direction_mₑ": {"along a": 14, "at 30° from [1−11]": "over 50", "at 13° from [011]": "over 50"}, "hole_mass_within_layers_mₑ": 28, "hole_density_of_states_mass_mₑ": 18, "effective_density_of_valence_states_at_300_K_per_cm3": 1.9e+21, "distance_to_the_next_valence_band_of_its_spin_eV": 2.06}, "structure": {"cell": {"a": 4.954, "b": 5.42, "c": 8.497, "alpha": 74.9, "beta": 90.57, "gamma": 63.67}, "sites": [["Fe", "1a", 0, 0, 0], ["Sb", "2i", 0.2622, 0.5118, 0.7313], ["F", "2i", 0.0329, 0.2579, 0.4511], ["F", "2i", 0.0056, 0.728, 0.8706], ["F", "2i", 0.0637, 0.2715, 0.7947], ["F", "2i", 0.4665, 0.7392, 0.0618], ["F", "2i", 0.464, 0.7404, 0.3708], ["F", "2i", 0.4546, 0.7427, 0.7151]], "relaxed_in": "r²SCAN+U+rVV10 (U = 2.5 eV on Fe)", "starting_structure": "a guess, made by putting other elements into another crystal's structure, and relaxing or resizing it with learned potentials"}, "ground_state": {"method": "r²SCAN+U+rVV10", "program": "dft", "energy_above_hull_meV_per_atom": 0, "magnetic_order": "antiferromagnetic"}, "notes_on_the_results": {"notes": ["Holes: 13.8 mₑ along a, 19000 at 30° from [1−11] and 34000 at 13° from [011], with a harmonic mean of 41.3. Within the layers the mass runs from 13.8 mₑ along a to 25000 at 17° from the normal to the ac plane, with a harmonic mean of 27.5, or 21.6 with the heavier counted as 50. Their density-of-states mass, with all bands and valleys, is 17.7 mₑ. At the edge's own wavevector, the next band of its spin lies 2.13 eV lower. Among the states within 0.1 eV of the edge, that vertical distance falls to about 2.06 eV.", "The magnetic cell is twice as large as the crystal's primitive cell. That folds the bands, so the next band can be the same one, brought from another wavevector."], "on_the_method": {"known_error": "We have no test on magnets or on bands as narrow as its holes', whose masses depend strongly on the functional and the U, and whose real carriers often hop as small polarons."}}, "run_times": {"this_property": ["r²SCAN+U+rVV10 single point with band energies, 6 runs (30 atoms, 128 k-points, spin-polarised): from 37 s (bands at 1 k-point) to 2.2 min (bands at 320 k-points) on 16 vCPUs (AMD EPYC), summing to 8.8 min.", "BoltzTraP2, band interpolation and Boltzmann transport (30 atoms, 4 bands, 437 irreducible k-points): 8 s on 4 vCPUs (AMD EPYC).", "Together these used 2.3 vCPU-hours."]}}